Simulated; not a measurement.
{"material": "amorphous Mg₀.₆La₀.₄O₁.₂ on monolayer MoSe₂", "family": "amorphous insulators on monolayer channels", "design": {"channel": "MoSe2", "host": "Mg", "guest": "La", "share": 0.4, "nitrogen": 0}, "what": "one periodic stack of amorphous Mg₀.₆La₀.₄O₁.₂ and monolayer MoSe₂, with two interfaces", "formula": "La24Mg36Mo12H8O76Se24", "method": "A stack is periodic, with one perfect trigonal prismatic sheet of 12 formula units between the two faces of a film of the insulator. The film was melted and quenched alone by the learned potential PET-MAD, with every mass set to 25 u, and four hydrogens on each face, which extra anions balance (two H₂O in an oxide). Restraints kept it within 21 Å, the anions apart, and each hydrogen on an anion near its face. That potential, with D3's dispersion, laid the sheet on the film and set the stack's height. Then r²SCAN+rVV10 relaxed its atoms for up to about eight steps at Γ, and r²SCAN at one other k-point lined up the sheet and the film's middle by the potentials at their atoms. The insulator's edges are medians over 6 cells of the glass alone, which PET-MAD quenched and r²SCAN relaxed. They are from PBE0 with 1/ε∞ of exact exchange, in one snapshot of PET-MAD's zero-point and 300 K vibrations. The sheet is cut from the 2H crystal, as r²SCAN+rVV10 relaxes that. Its edges are the free sheet's in HSE06, each moved as spin–orbit coupling moves r²SCAN's. The code is our DFT code, but for the crystal, the spin–orbit shifts and the glass's ε∞, which are VASP's.", "check_against_measurements": {"summary": "This method failed its check, against 20 barriers for holes by photoemission on MoS₂ and WS₂ of one or more layers. A change of insulator was 1.31 eV off (root mean square), where 0.5 was allowed and predicting no change gives 1.28. The values were 1.0 eV off, and the worst, one each of TiO₂ and ZnO, 2.5 eV. Three changes of channel on silica were 0.95 eV off, against 0.57. Six conduction edges by internal photoemission were from 0.4 eV too low to 1.4 eV too high. These figures are from before hydrogen was tethered to the anions in the melt. The channel's gap, which the barrier for electrons subtracts, is unchecked, as are the density, the permittivity and the bonds.", "properties": {}}, "caveats": ["The barriers rest on the dipoles of the film's faces, which the potential and the assumed amount of hydrogen set, and the standard errors leave that out. The potential feels no long-range field, and nothing keeps a film unpolarised. So a stack's barriers are for the film's middle, between faces whose own can differ by 2 eV. An insulator that is grown on a sheet may meet it quite differently, and its screening of the sheet's gap isn't included.", "A stack has a gap if r²SCAN gives it over 0.3 eV at its one k-point. The others are averaged in, and the mean is unsound if they are the majority.", "By our own rule, a cell is partly crystallised if its cations' strongest Bragg peak is over half a perfect crystal's. Glassy ones have 0.15 to 0.4 of it, and some lie between.", "The hybrid's gaps of these glasses can miss those of real films by about 2 eV either way. Silica's is 9.9 eV against a measured 8.9 (Afanas'ev and Stesmans, 2000).", "The quick quench leaves defects in some films, such as molecules of water, or silicon with under four anions."], "this_stack": {"electron_barrier_ev": 3.166, "hole_barrier_ev": 0.429, "r2scan_gap_at_one_k_point_ev": 0.889}, "mean_of_all_stacks": {"electron_barrier_ev": 3.105, "hole_barrier_ev": 0.489, "percent_with_a_gap": 100.0}, "partly_crystallised": false, "strongest_bragg_peak_of_the_cations": 0.237, "closest_pair_across_without_hydrogen": {"atoms": "Se–O", "angstrom": 2.73}, "hydrogens_on_no_anion": 0, "oxygens_with_two_or_more_hydrogens": 0, "quench_ps": 15.6, "structure_from_learned_potential": {"lattice_angstrom": [[11.46, 0.0, 0.0], [-5.73, 9.924, 0.0], [0.0, 0.0, 25.615]], "sites_fractional": [["Mo", 0.1814, 0.6955, 0.0593], ["Se", 0.847, 0.363, 0.9943], ["Se", 0.847, 0.3616, 0.1239], ["Mo", 0.345, 0.0273, 0.0605], ["Se", 0.0131, 0.6942, 0.9947], ["Se", 0.0147, 0.6937, 0.1229], ["Mo", 0.1778, 0.1933, 0.0608], ["Se", 0.846, 0.8596, 0.9947], ["Se", 0.8464, 0.8657, 0.1228], ["Mo", 0.3462, 0.5283, 0.0611], ["Se", 0.0159, 0.1959, 0.9938], ["Se", 0.0112, 0.1948, 0.124], ["Mo", 0.5115, 0.8622, 0.0594], ["Se", 0.182, 0.5288, 0.995], ["Se", 0.1781, 0.5277, 0.1244], ["Mo", 0.5142, 0.3632, 0.0621], ["Se", 0.1793, 0.0284, 0.9953], ["Se", 0.1771, 0.0267, 0.1252], ["Mo", 0.6803, 0.6954, 0.0605], ["Se", 0.3468, 0.3587, 0.9984], ["Se", 0.3446, 0.3607, 0.126], ["Mo", 0.8489, 0.0303, 0.0579], ["Se", 0.5146, 0.6963, 0.9967], ["Se", 0.5138, 0.6975, 0.125], ["Mo", 0.6811, 0.1978, 0.0589], ["Se", 0.3464, 0.8634, 0.9947], ["Se", 0.3466, 0.8618, 0.1248], ["Mo", 0.8462, 0.5277, 0.0596], ["Se", 0.5113, 0.1972, 0.997], ["Se", 0.5137, 0.1944, 0.1243], ["Mo", 0.0129, 0.8613, 0.0595], ["Se", 0.678, 0.5278, 0.9958], ["Se", 0.6826, 0.5308, 0.1257], ["Mo", 0.0132, 0.3616, 0.0589], ["Se", 0.6792, 0.0285, 0.994], ["Se", 0.6819, 0.0312, 0.1213], ["Mg", 0.209, 0.2745, 0.5], ["O", 0.9976, 0.8956, 0.3166], ["O", 0.3501, 0.4043, 0.7989], ["O", 0.0213, 0.1757, 0.4778], ["La", 0.8309, 0.9198, 0.6079], ["O", 0.1163, 0.7129, 0.6809], ["O", 0.2436, 0.3645, 0.6992], ["Mg", 0.9256, 0.6418, 0.7123], ["O", 0.2097, 0.025, 0.6511], ["O", 0.6249, 0.4664, 0.8496], ["La", 0.6911, 0.8173, 0.4302], ["O", 0.2645, 0.3964, 0.5608], ["O", 0.8222, 0.0208, 0.3703], ["La", 0.8318, 0.3481, 0.5949], ["O", 0.9008, 0.7914, 0.6652], ["Mg", 0.602, 0.0425, 0.6288], ["O", 0.0575, 0.2837, 0.3597], ["O", 0.4371, 0.2984, 0.6465], ["O", 0.917, 0.7807, 0.2264], ["O", 0.1793, 0.816, 0.3421], ["La", 0.8699, 0.1752, 0.7109], ["O", 0.0322, 0.5197, 0.5393], ["O", 0.3427, 0.1943, 0.865], ["Mg", 0.7093, 0.3163, 0.4646], ["O", 0.4308, 0.5096, 0.2794], ["Mg", 0.052, 0.7686, 0.278], ["Mg", 0.9263, 0.5549, 0.4855], ["O", 0.0155, 0.34, 0.6316], ["O", 0.3977, 0.9995, 0.7911], ["La", 0.3486, 0.6172, 0.8301], ["La", 0.1447, 0.513, 0.7014], ["Mg", 0.2089, 0.7132, 0.5034], ["Mg", 0.3912, 0.9535, 0.8657], ["La", 0.4616, 0.6395, 0.5817], ["O", 0.3074, 0.8978, 0.4631], ["La", 0.0786, 0.9779, 0.8481], ["O", 0.5551, 0.2632, 0.7605], ["O", 0.1953, 0.8828, 0.8615], ["La", 0.3456, 0.8035, 0.3892], ["Mg", 0.5746, 0.1978, 0.3093], ["La", 0.2952, 0.3439, 0.3527], ["La", 0.4712, 0.4388, 0.7216], ["O", 0.7175, 0.5552, 0.7295], ["O", 0.3386, 0.6905, 0.7407], ["O", 0.4604, 0.3421, 0.4028], ["Mg", 0.9756, 0.4261, 0.804], ["O", 0.7328, 0.6771, 0.3659], ["O", 0.2004, 0.169, 0.2751], ["O", 0.2677, 0.6126, 0.6247], ["Mg", 0.7259, 0.3845, 0.7101], ["Mg", 0.9011, 0.175, 0.3169], ["O", 0.1806, 0.0981, 0.769], ["Mg", 0.8056, 0.4208, 0.3426], ["O", 0.4551, 0.0936, 0.5872], ["O", 0.9112, 0.5977, 0.3098], ["Mg", 0.73, 0.6108, 0.52], ["Mg", 0.2364, 0.0048, 0.5704], ["La", 0.6815, 0.9456, 0.8483], ["Mg", 0.0093, 0.0889, 0.4054], ["O", 0.993, 0.0775, 0.6783], ["La", 0.6498, 0.9409, 0.2386], ["La", 0.2063, 0.7995, 0.7704], ["La", 0.5012, 0.297, 0.5557], ["La", 0.4998, 0.962, 0.5172], ["O", 0.7318, 0.1238, 0.5639], ["O", 0.1881, 0.1223, 0.3836], ["O", 0.5898, 0.5904, 0.4711], ["O", 0.0371, 0.9517, 0.5685], ["O", 0.3754, 0.6919, 0.4997], ["La", 0.7577, 0.6724, 0.8114], ["O", 0.9944, 0.8013, 0.7694], ["La", 0.9753, 0.7385, 0.3912], ["O", 0.7403, 0.4379, 0.5251], ["O", 0.4439, 0.9668, 0.6841], ["Mg", 0.8317, 0.8957, 0.3198], ["O", 0.9119, 0.4579, 0.7369], ["Mg", 0.4025, 0.1091, 0.6592], ["O", 0.6644, 0.7786, 0.2805], ["O", 0.5508, 0.6324, 0.6714], ["La", 0.0046, 0.7276, 0.5986], ["La", 0.7133, 0.5938, 0.2778], ["Mg", 0.3136, 0.8061, 0.6339], ["O", 0.0934, 0.6206, 0.4387], ["O", 0.5748, 0.9453, 0.4287], ["O", 0.5576, 0.1343, 0.877], ["O", 0.7201, 0.9824, 0.6639], ["O", 0.4503, 0.8323, 0.2912], ["O", 0.8188, 0.5188, 0.6422], ["Mg", 0.645, 0.3116, 0.8341], ["O", 0.8741, 0.0415, 0.2621], ["O", 0.1418, 0.5932, 0.8117], ["O", 0.9345, 0.9003, 0.4272], ["Mg", 0.4084, 0.5716, 0.4538], ["O", 0.4385, 0.6518, 0.3834], ["O", 0.5378, 0.1818, 0.4859], ["Mg", 0.7187, 0.1047, 0.3961], ["Mg", 0.4362, 0.3947, 0.8629], ["O", 0.8283, 0.3562, 0.8528], ["O", 0.4616, 0.8308, 0.8682], ["O", 0.6969, 0.6744, 0.5838], ["O", 0.3767, 0.4998, 0.9002], ["Mg", 0.1458, 0.4685, 0.5788], ["Mg", 0.8391, 0.1132, 0.5053], ["Mg", 0.1776, 0.2705, 0.7669], ["O", 0.7849, 0.9199, 0.5126], ["O", 0.2005, 0.9371, 0.249], ["La", 0.5553, 0.815, 0.7151], ["O", 0.2883, 0.1654, 0.5219], ["O", 0.4052, 0.0623, 0.3412], ["Mg", 0.0554, 0.953, 0.7054], ["O", 0.7959, 0.4742, 0.4177], ["O", 0.9219, 0.7165, 0.503], ["O", 0.6827, 0.0349, 0.7695], ["Mg", 0.5522, 0.0869, 0.7434], ["Mg", 0.2026, 0.0151, 0.3235], ["O", 0.5391, 0.085, 0.244], ["O", 0.6368, 0.3877, 0.3098], ["O", 0.6932, 0.2186, 0.6726], ["O", 0.5967, 0.7387, 0.797], ["O", 0.8484, 0.8845, 0.8552], ["La", 0.1847, 0.2213, 0.6313], ["O", 0.0268, 0.2969, 0.7765], ["O", 0.8156, 0.2306, 0.4537], ["Mg", 0.6323, 0.5046, 0.4071], ["Mg", 0.9555, 0.908, 0.5006], ["La", 0.0482, 0.3883, 0.4337], ["O", 0.4986, 0.8515, 0.5983], ["O", 0.7571, 0.2249, 0.3346], ["O", 0.2521, 0.4015, 0.4419], ["Mg", 0.3576, 0.9362, 0.2773], ["Mg", 0.7211, 0.6261, 0.655], ["Mg", 0.4842, 0.6865, 0.3107], ["O", 0.2254, 0.825, 0.5682], ["Mg", 0.0409, 0.9887, 0.2462], ["La", 0.3574, 0.1167, 0.4302], ["Mg", 0.3661, 0.1497, 0.7908], ["H", 0.9257, 0.7587, 0.1909], ["H", 0.2678, 0.1916, 0.2486], ["H", 0.3952, 0.4867, 0.2446], ["H", 0.5325, 0.1266, 0.2122], ["H", 0.3999, 0.5382, 0.9344], ["H", 0.8482, 0.3768, 0.8892], ["H", 0.5981, 0.1581, 0.911], ["H", 0.3867, 0.1673, 0.8904]]}, "structure_after_r2scan": {"lattice_angstrom": [[11.46, 0.0, 0.0], [-5.73, 9.924, 0.0], [0.0, 0.0, 25.615]], "sites_fractional": [["Mo", 0.2103, 0.7441, 0.0603], ["Se", 0.8762, 0.4123, 0.9962], ["Se", 0.8766, 0.4122, 0.1261], ["Mo", 0.3749, 0.0771, 0.0621], ["Se", 0.0427, 0.7448, 0.9956], ["Se", 0.0465, 0.7442, 0.1255], ["Mo", 0.2075, 0.2421, 0.0634], ["Se", 0.8764, 0.911, 0.9965], ["Se", 0.8771, 0.915, 0.1259], ["Mo", 0.3751, 0.5766, 0.0623], ["Se", 0.0447, 0.2449, 0.9964], ["Se", 0.0406, 0.2447, 0.127], ["Mo", 0.5418, 0.9119, 0.0609], ["Se", 0.2113, 0.577, 0.9956], ["Se", 0.2083, 0.5778, 0.1263], ["Mo", 0.5417, 0.4116, 0.0631], ["Se", 0.2086, 0.0777, 0.9971], ["Se", 0.2083, 0.075, 0.128], ["Mo", 0.7101, 0.7456, 0.0621], ["Se", 0.373, 0.4068, 0.9993], ["Se", 0.3743, 0.4103, 0.1283], ["Mo", 0.8768, 0.0792, 0.0608], ["Se", 0.5422, 0.744, 0.9976], ["Se", 0.5429, 0.7461, 0.1268], ["Mo", 0.7095, 0.2457, 0.0611], ["Se", 0.376, 0.9126, 0.9958], ["Se", 0.3744, 0.9092, 0.1263], ["Mo", 0.8765, 0.5787, 0.0612], ["Se", 0.5412, 0.2469, 0.9976], ["Se", 0.543, 0.2445, 0.1267], ["Mo", 0.0432, 0.9107, 0.0617], ["Se", 0.7076, 0.578, 0.9969], ["Se", 0.7099, 0.5785, 0.1268], ["Mo", 0.0431, 0.4116, 0.0611], ["Se", 0.7092, 0.0784, 0.9957], ["Se", 0.7099, 0.0792, 0.1252], ["Mg", 0.2008, 0.2625, 0.5001], ["O", 0.9919, 0.8844, 0.3149], ["O", 0.3438, 0.3941, 0.8021], ["O", 0.0135, 0.1641, 0.4775], ["La", 0.8186, 0.9049, 0.6069], ["O", 0.1102, 0.7013, 0.6831], ["O", 0.2368, 0.351, 0.6999], ["Mg", 0.918, 0.6288, 0.7125], ["O", 0.2013, 0.0105, 0.649], ["O", 0.6283, 0.4517, 0.8525], ["La", 0.679, 0.8009, 0.4285], ["O", 0.2602, 0.386, 0.5607], ["O", 0.8281, 0.0203, 0.37], ["La", 0.8235, 0.3325, 0.5943], ["O", 0.8936, 0.7765, 0.6658], ["Mg", 0.5944, 0.0279, 0.6286], ["O", 0.0619, 0.3112, 0.3516], ["O", 0.4308, 0.2839, 0.6475], ["O", 0.8996, 0.7729, 0.2249], ["O", 0.1731, 0.8025, 0.3358], ["La", 0.8606, 0.1579, 0.7111], ["O", 0.0259, 0.5043, 0.5377], ["O", 0.3356, 0.1871, 0.8665], ["Mg", 0.7, 0.301, 0.4619], ["O", 0.4289, 0.5033, 0.2767], ["Mg", 0.04, 0.7585, 0.2746], ["Mg", 0.9181, 0.5381, 0.4849], ["O", 0.0094, 0.3287, 0.6315], ["O", 0.3859, 0.9834, 0.793], ["La", 0.3388, 0.6013, 0.8322], ["La", 0.1347, 0.4969, 0.7011], ["Mg", 0.1994, 0.7004, 0.5025], ["Mg", 0.3825, 0.939, 0.8677], ["La", 0.455, 0.6266, 0.5807], ["O", 0.2965, 0.8855, 0.4615], ["La", 0.0708, 0.9627, 0.8458], ["O", 0.5495, 0.2488, 0.7627], ["O", 0.1886, 0.8739, 0.869], ["La", 0.3346, 0.7886, 0.3888], ["Mg", 0.5566, 0.1833, 0.3071], ["La", 0.2877, 0.3392, 0.3514], ["La", 0.463, 0.4242, 0.7212], ["O", 0.7102, 0.5415, 0.73], ["O", 0.3257, 0.6722, 0.7456], ["O", 0.4543, 0.3305, 0.3986], ["Mg", 0.9684, 0.4104, 0.8056], ["O", 0.7233, 0.6607, 0.3642], ["O", 0.1951, 0.1593, 0.2729], ["O", 0.2613, 0.5997, 0.6259], ["Mg", 0.7195, 0.3702, 0.7106], ["Mg", 0.9064, 0.1736, 0.3163], ["O", 0.1768, 0.0877, 0.7684], ["Mg", 0.796, 0.404, 0.3371], ["O", 0.45, 0.078, 0.5871], ["O", 0.9016, 0.585, 0.3059], ["Mg", 0.72, 0.5934, 0.5194], ["Mg", 0.2255, 0.9899, 0.5686], ["La", 0.6725, 0.9276, 0.848], ["Mg", 0.0006, 0.0673, 0.4094], ["O", 0.984, 0.0633, 0.6769], ["La", 0.6476, 0.9515, 0.2469], ["La", 0.1956, 0.78, 0.7728], ["La", 0.4942, 0.2805, 0.556], ["La", 0.4923, 0.9476, 0.516], ["O", 0.7269, 0.1084, 0.5637], ["O", 0.1769, 0.1147, 0.3824], ["O", 0.5814, 0.577, 0.4699], ["O", 0.025, 0.9357, 0.5671], ["O", 0.3689, 0.6815, 0.498], ["La", 0.7497, 0.657, 0.8117], ["O", 0.9862, 0.7886, 0.772], ["La", 0.9665, 0.7178, 0.3885], ["O", 0.7317, 0.4211, 0.5229], ["O", 0.435, 0.9506, 0.6846], ["Mg", 0.8289, 0.8881, 0.3209], ["O", 0.9051, 0.4466, 0.7392], ["Mg", 0.393, 0.0923, 0.6585], ["O", 0.6579, 0.7799, 0.2827], ["O", 0.5426, 0.6185, 0.6711], ["La", 0.9956, 0.7151, 0.5986], ["La", 0.701, 0.5844, 0.2777], ["Mg", 0.3047, 0.7926, 0.6329], ["O", 0.0858, 0.609, 0.4368], ["O", 0.566, 0.9303, 0.4247], ["O", 0.5413, 0.1228, 0.8813], ["O", 0.7094, 0.9649, 0.6652], ["O", 0.4415, 0.8254, 0.291], ["O", 0.8111, 0.5034, 0.6419], ["Mg", 0.641, 0.2946, 0.8351], ["O", 0.8786, 0.0392, 0.2615], ["O", 0.1306, 0.5789, 0.8196], ["O", 0.9232, 0.8782, 0.4261], ["Mg", 0.3985, 0.5577, 0.4529], ["O", 0.4259, 0.6347, 0.3815], ["O", 0.5289, 0.166, 0.4841], ["Mg", 0.7108, 0.091, 0.3932], ["Mg", 0.4402, 0.3879, 0.8636], ["O", 0.8204, 0.3271, 0.8554], ["O", 0.4524, 0.816, 0.8729], ["O", 0.6912, 0.6607, 0.5832], ["O", 0.4278, 0.526, 0.9035], ["Mg", 0.1399, 0.4567, 0.5789], ["Mg", 0.831, 0.0999, 0.5036], ["Mg", 0.1725, 0.2595, 0.7681], ["O", 0.7722, 0.9041, 0.5097], ["O", 0.1872, 0.9254, 0.2425], ["La", 0.541, 0.7982, 0.7149], ["O", 0.2808, 0.1529, 0.5214], ["O", 0.3899, 0.0503, 0.3402], ["Mg", 0.0482, 0.9401, 0.7038], ["O", 0.7879, 0.4578, 0.4137], ["O", 0.9118, 0.6972, 0.5027], ["O", 0.672, 0.0196, 0.7703], ["Mg", 0.5414, 0.0708, 0.7442], ["Mg", 0.1927, 0.008, 0.3231], ["O", 0.5137, 0.0719, 0.2411], ["O", 0.6299, 0.3734, 0.3021], ["O", 0.6865, 0.2042, 0.6729], ["O", 0.589, 0.7254, 0.7979], ["O", 0.8391, 0.8669, 0.859], ["La", 0.1772, 0.2084, 0.631], ["O", 0.0211, 0.2844, 0.777], ["O", 0.8073, 0.2165, 0.4507], ["Mg", 0.6248, 0.4913, 0.4068], ["Mg", 0.9399, 0.8833, 0.5001], ["La", 0.0415, 0.3779, 0.4321], ["O", 0.4925, 0.838, 0.5975], ["O", 0.7407, 0.2002, 0.3279], ["O", 0.2441, 0.3862, 0.4411], ["Mg", 0.3372, 0.9182, 0.2778], ["Mg", 0.7129, 0.6115, 0.655], ["Mg", 0.4735, 0.677, 0.3088], ["O", 0.2164, 0.8105, 0.5674], ["Mg", 0.0278, 0.983, 0.2461], ["La", 0.348, 0.107, 0.4297], ["Mg", 0.36, 0.1379, 0.7922], ["H", 0.8991, 0.7457, 0.1895], ["H", 0.2634, 0.1734, 0.2476], ["H", 0.3834, 0.4684, 0.2441], ["H", 0.5002, 0.1172, 0.2121], ["H", 0.5055, 0.6051, 0.9173], ["H", 0.8435, 0.3632, 0.8901], ["H", 0.5918, 0.1439, 0.9133], ["H", 0.3798, 0.1548, 0.8897]]}, "definitions": "The barrier for holes is the channel's valence edge less the insulator's, and that for electrons is the insulator's conduction edge less the channel's. By our own rule, the glass's valence edge passes over one filled level for every 20 anions, which in oxides usually puts it 0.2 to 0.7 eV under the highest, and with nitrogen can put it further. Its conduction edge passes over up to as many empty levels that are spread over fewer than ten atoms.", "run_times": ["r²SCAN and HSE06 on the channel in our DFT code, 2 runs (3 to 12 atoms): 10 to 58 s each on 16 vCPUs (AMD EPYC).", "melt, quench and vibrations of the glass with PET-MAD, 6 runs (110 atoms): 2,169 to 2,348 s each on 4 vCPUs (AMD EPYC).", "r²SCAN relaxation of the glass in our DFT code, 6 runs (110 atoms): 108 to 551 s each on 16 vCPUs (AMD EPYC).", "levels of the glass in our DFT code, once with HSE06 and twice with dielectric-dependent PBE0, 6 runs (110 atoms): 311 to 497 s each on 16 vCPUs (AMD EPYC).", "melt and quench of the film with PET-MAD, 16 runs (144 atoms): 2,261 to 2,611 s each on 4 vCPUs (AMD EPYC).", "relaxation of the sheet on the film with PET-MAD and D3, 16 runs (180 atoms): 464 to 1,614 s each on 4 vCPUs (AMD EPYC).", "r²SCAN+rVV10 relaxation of the stack in our DFT code, 16 runs (180 atoms): 114 to 231 s each on 16 vCPUs (AMD EPYC)."]}